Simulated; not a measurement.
{"material": "amorphous Sn₈₀Al₂₀ oxide", "nominal_atomic_percent": {"Al": 6.9, "O": 65.52, "Sn": 27.59}, "how_its_cells_were_made": "The learned potential PET-MAD-S 1.6 cooled 6 melts of about 100 atoms (starting temperature 3300 to 3600 K) at 73 to 80 K/ps, with its pressure corrected to DFT's, to 45% of their starting temperature, and then to 300 K in a few ps. VASP, in r²SCAN+rVV10 without spin, then relaxed each glass's atoms and volume at 0 K. Springs kept the hot anions from pairing. So fast a quench leaves more disorder than a real glass has, and the composition may really crystallise or unmix.", "cell": "Number 4 of 6. One cell's values scatter about the glass's.", "atoms_in_the_cell": {"Al": 8, "O": 68, "Sn": 28}, "structure": {"method": "A learned potential's quench, last relaxed in r²SCAN+rVV10 by our DFT code.", "cubic_cell_side_angstrom": 10.881, "positions_angstrom": {"Al": [[7.57, 2.24, 1.38], [10.36, 2.63, 0.49], [8.03, 4.76, 10.13], [9.96, 1.02, 3.26], [4.73, 3.45, 1.91], [0.42, 3.09, 5.59], [9.26, 1.33, 6.17], [2.42, 1.28, 4.02]], "O": [[10.1, 10.03, 10.03], [7.79, 3.73, 2.31], [5.79, 6.53, 3.61], [1.89, 8.74, 5.52], [4.13, 1.14, 9.66], [9.93, 10.23, 2.46], [5.84, 1.86, 1.61], [8.99, 5.07, 8.59], [9.64, 4.26, 0.1], [4.48, 8.2, 5.5], [0.35, 4.84, 4.56], [5.32, 3.56, 3.68], [4.13, 6.56, 7.8], [10.69, 9.23, 7.08], [2.36, 8.46, 2.05], [9.88, 6.58, 6.57], [10.39, 2.66, 2.33], [0.13, 1.49, 6.69], [10.85, 8.29, 4.08], [7.54, 1.78, 6.05], [7.38, 8.22, 2.43], [10.06, 2.2, 9.48], [10.85, 7.09, 9.5], [0.73, 0.69, 4.0], [8.71, 0.22, 7.57], [5.38, 7.53, 0.59], [3.87, 3.14, 0.26], [5.05, 9.1, 3.11], [3.37, 1.86, 2.48], [1.08, 0.6, 1.11], [4.68, 10.37, 7.39], [4.51, 4.38, 8.98], [8.08, 8.28, 8.02], [5.18, 2.1, 7.5], [0.04, 3.88, 7.14], [3.16, 6.41, 10.64], [1.74, 0.91, 9.06], [3.26, 4.54, 2.23], [3.97, 10.49, 0.87], [9.78, 2.55, 4.8], [7.65, 4.17, 4.88], [1.58, 4.66, 9.12], [8.11, 6.25, 0.33], [2.33, 6.65, 4.13], [9.58, 10.72, 5.19], [8.13, 1.28, 3.03], [10.26, 8.05, 1.24], [2.56, 2.91, 7.44], [5.61, 4.88, 1.07], [7.13, 3.23, 10.42], [1.73, 9.09, 10.59], [8.29, 8.09, 4.85], [0.94, 5.48, 1.42], [1.27, 2.88, 0.05], [6.51, 6.45, 6.2], [3.89, 4.79, 5.56], [6.85, 0.84, 9.2], [1.96, 2.91, 4.67], [2.21, 9.48, 7.96], [3.06, 10.55, 3.62], [6.75, 5.76, 9.11], [8.89, 1.41, 0.56], [6.85, 9.83, 5.97], [9.32, 6.05, 2.77], [1.63, 6.15, 6.91], [2.56, 0.63, 5.9], [5.55, 0.84, 4.35], [4.48, 8.43, 9.38]], "Sn": [[6.88, 2.3, 4.19], [6.62, 6.45, 1.72], [3.6, 8.53, 0.36], [8.83, 0.6, 9.59], [2.73, 1.31, 0.28], [2.34, 4.66, 0.32], [9.38, 4.14, 3.44], [5.82, 5.07, 4.93], [2.45, 4.7, 3.97], [4.97, 6.35, 9.74], [7.91, 6.4, 7.56], [0.02, 5.65, 8.11], [6.3, 8.37, 4.54], [6.43, 0.51, 7.2], [10.1, 6.13, 0.79], [0.85, 2.61, 8.55], [0.81, 10.48, 5.75], [3.33, 0.97, 7.73], [8.76, 9.28, 6.45], [4.76, 0.26, 2.63], [3.84, 8.52, 7.43], [0.67, 9.6, 1.37], [5.44, 2.63, 9.55], [0.54, 8.99, 8.98], [3.15, 8.58, 3.94], [9.24, 8.32, 3.01], [0.64, 6.93, 5.29], [3.17, 4.83, 7.51]]}}, "density": {"method": "The volume that VASP's r²SCAN+rVV10 gave after the learned potential's quench.", "known_error": "It was 4% from the measured density (root mean square) in 45 oxide glasses and dense films.", "g_per_cm3": 5.96}, "thermal_conductivity": {"method": "Calculated by the harmonic theory of Allen and Feldman, in r²SCAN+rVV10 without spin, by our plane-wave PAW DFT code. That relaxed the cell's atoms again at its volume, to 0.003 eV/Å, and found its force constants by perturbation theory, at 500 eV and Γ. They were interpolated to 4×4×4 wavevectors, with the long-ranged forces of the Born charges. A mode's diffusivity sums its couplings to the others by the heat flux, and we gave that sum's delta function a Gaussian's standard deviation of 1.2 meV, which is four spacings of the lower half of the modes. The modes have Bose–Einstein statistics, and the structure is frozen at every temperature. Anharmonicity, the long free paths of sound waves, any electrons' heat and a film's interfaces are left out.", "known_error": "It usually reads low, and it failed its check on films. For about 55 bulk oxide glasses at room temperature, it gave a median 0.8 of the measured value, and 0.65 to 1.1 for eight in ten. About a quarter of those were measured as diffusivities, which we multiplied by our own heat capacities. For 19 oxide and nitride films the median was 0.8 too, but that range was 0.5 to 1.6, and it predicted the changes between one laboratory's films no better than assuming none. In–Zn and In–Ga–Zn oxides read 0.45 to 0.75, and no oxide of Hf or Zr could be checked. Other temperatures are nearly unchecked, and the cold values can be much lower still, as Si₃N₄'s was at 100 K.", "cautions": ["Some of these results are doubtful; see the notes after them."], "at_300_k_w_per_m_k": 0.851, "along_x_y_and_z_at_300_k_w_per_m_k": [0.926, 0.819, 0.807], "by_temperature_w_per_m_k": {"100 K": 0.431, "150 K": 0.588, "200 K": 0.705, "250 K": 0.79, "300 K": 0.851, "400 K": 0.927, "500 K": 0.97, "600 K": 0.995}, "notes_on_the_results": {"cautions": ["In this cell, some interpolated modes away from Γ are imaginary, and are left out."]}}, "dielectric_response": {"method": "Perturbation theory in r²SCAN+rVV10 by our DFT code, on a shifted 2×2×2 mesh, with the ions' part from the harmonic modes at Γ. One soft mode can dominate that part in a cell.", "known_error": "These weren't themselves checked against measurements. In 356 oxide cells both constants were a median 2% above those of a method in VASP, whose static constant erred by about 25% against measured oxides. That one was 1.6 to 1.8 times too high for five of nine films with much La or Zr, and only 0.4 to 0.6 of the four highest measured constants, those of Nb₂O₅, SrTa₂O₆, LaLuO₃ and a bismuth borate.", "electronic_dielectric_constant": 4.03, "static_dielectric_constant": 22.9, "mean_born_charges_e": {"Al": 3.05, "O": -2.03, "Sn": 4.06}}, "run_times": ["r²SCAN+rVV10 relaxation, perturbation theory with a field and Allen–Feldman sums in our DFT code (104 atoms): 564 s on 16 vCPUs (AMD EPYC)."]}